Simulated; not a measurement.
{"formula": "Hf3Zr3CoAl2", "space_group": "P-62m", "property": "electric field gradients and quadrupole couplings", "method": {"name": "r²SCAN", "program": "dft", "known_error": "In our tests on 74 crystals, none a known magnet or with a U, 83 quadrupole couplings lay typically 10% from the measured ones, but small ones can be far off, and in four salts with nearly degenerate d orbitals Fe's Mössbauer splittings were mostly 1.6 to 3 times too large."}, "notes": ["The gradients are for atoms at rest. Vzz is the tensor's principal value of largest size. A coupling is the size of eQVzz/h, for the isotope's tabulated quadrupole moment Q (Stone, IAEA, INDC(NDS)-0833, 2021).", "Spin–orbit coupling is left out, which can move the gradients at and beside Hf. In our tests it moved some heavy elements' by next to nothing, and Bi's in Bi₂Se₃ by over half.", "The gradients are those of the magnetic state, whose order, uneven filling of the orbitals or slight distortion can give a site a gradient or an asymmetry that the structure's symmetry forbids. Where it makes a site's atoms differ, the largest is given. An NQR line leaves out the hyperfine field of that order, which would split it.", "The remaining notes are on the crystal's structure and ground state.", "r²SCAN puts the magnetic metals Cr, Fe and Co too low in energy beside many of their compounds, so one that has been made can seem unstable, most of all where that element is among its competing phases."], "caution": "Some of these results are doubtful; see the notes after them.", "structure": {"cell": {"a": 7.866, "c": 3.332}, "sites": [["Hf", "3f", 0.2465, 0, 0], ["Zr", "3g", 0.5994, 0, 0.5], ["Co", "1b", 0, 0, 0.5], ["Al", "2c", "1/3", "2/3", 0]], "relaxed_in": "r²SCAN", "starting_structure": "a calculated one from the Open Quantum Materials Database"}, "values": {"sites": {"Hf": {"Vzz_1e21_V_per_m2": 3.42, "asymmetry": 0.89, "isotope": "177Hf", "quadrupole_coupling_size_MHz": 278, "highest_NQR_line_MHz": 54.6}, "Zr": {"Vzz_1e21_V_per_m2": -8.78, "asymmetry": 0.37, "isotope": "91Zr", "quadrupole_coupling_size_MHz": 37.4, "highest_NQR_line_MHz": 10.9}, "Co": {"Vzz_1e21_V_per_m2": 9.72, "asymmetry": 0.0, "isotope": "59Co", "quadrupole_coupling_size_MHz": 98.7, "highest_NQR_line_MHz": 21.1}, "Al": {"Vzz_1e21_V_per_m2": 2.87, "asymmetry": 0.0, "Vzz_axis": "along c", "isotope": "27Al", "quadrupole_coupling_size_MHz": 10.2, "highest_NQR_line_MHz": 3.05}}}, "ground_state": {"method": "r²SCAN", "program": "dft", "energy_above_hull_meV_per_atom": 12, "magnetic_order": "ferromagnetic", "kind_of_order_is_decided_in_this_method": false}, "notes_on_the_results": {"notes": ["By Löwdin's projections, Al's p orbital along the axis of Vzz holds 0.73 electrons, and the two across it 0.92 each on average. These counts move charge from anions to cations, so they compare only between sites with like neighbours, and to about 0.03 electron. In our tests an imbalance of under 0.2 electron followed the gradient poorly.", "At Hf, Zr and Co, a coarser mesh of k-points may change the gradient by up to a quarter, or by 0.04 × 10²¹ V/m² where it is small.", "Where the asymmetry is near 1, Vzz's sign and axis say little.", "The remaining notes are on the crystal's structure and ground state.", "DFT often gives a metal weak moments that the real one lacks, so this one's may not be real."]}, "run_times": {"this_property": ["r²SCAN single point with electric field gradients, 2 runs (9 atoms, spin-polarised): 59 s (1,216 k-points) and 3.1 min (3,025 k-points) on 16 vCPUs (AMD EPYC).", "r²SCAN single point (9 atoms, 735 k-points, spin-polarised): 80 s on 16 vCPUs (AMD EPYC).", "Together these used 87 vCPU-minutes."]}}